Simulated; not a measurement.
{"formula": "NbPdPt", "space_group": "Imm2", "property": "orbital make-up of the electronic states", "method": {"name": "r²SCAN, with Löwdin's projections of the states", "program": "our DFT code", "known_error": "In our tests on 61 crystals, our DFT code and VASP agreed within 0.05 eV on a centre and 1 point on a share nine times in ten, but another choice of orbitals often changes a share by 10 to 60% of itself, and typically moves a centre by 0.1 eV, or by 0.3 for an early metal's d and 0.7 for a metal's p."}, "notes": ["Our DFT code projects the states on free atoms' orbitals, made orthogonal by Löwdin's method, and our own script averages over energy, so counts and shares are approximate.", "A shell's centre is the mean energy of the middle 80% of its filled states, over all its element's atoms, and its marks are the means around their 10% and 90% points. Its count includes its share of the bonds, so a formally empty shell has one too.", "Energies are from the Fermi level, and states are counted down to −12 eV, or −17 for Nb 4d. A shell may have gaps between its marks, so its centre is a mean and needn't be a level. Weight in a distant band can pull a mark far out, and the centre too.", "Densities of states are of both spins, and are converged to about 5%, except beside narrow peaks and in dips. Those at the Fermi level are averaged over about 0.1 eV, so beside a steep edge they take in its tail.", "The rest of the states lies in shells that aren't named, such as most elements' outer s, or in no orbital, as between the atoms. Most metals' empty p shells aren't projected on, so their neighbours' counts and shares take in part of that weight.", "These states are calculated without spin–orbit coupling, which would split Pt 5d."], "caution": "The crystal's structure or ground state is in some doubt; see the notes after the results.", "values": {"filled_shells": {"Nb 4d": {"electrons_per_atom": 4.1, "centre_eV": -2.75, "lower_mark_eV": -5.7, "upper_mark_eV": -0.4}, "Pd 4d": {"electrons_per_atom": 9.2, "centre_eV": -3.41, "lower_mark_eV": -5.5, "upper_mark_eV": -1.5}, "Pt 5d": {"electrons_per_atom": 8.9, "centre_eV": -3.76, "lower_mark_eV": -5.6, "upper_mark_eV": -1.5}}, "states_at_the_fermi_level_per_eV_per_atom": 0.58, "mean_states_per_eV_per_atom_in_ranges_from_the_fermi_level": {"−1.5 to 0 eV": 0.77, "−0.3 to 0 eV": 0.63, "0 to 0.3 eV": 0.56, "0 to 1.5 eV": 0.5}, "shares_at_the_fermi_level_percent": {"Nb 4d": 52, "Pt 5d": 17, "Pd 4d": 15, "the rest": 16}, "states_at_the_fermi_level_per_eV_per_atom_of_its_element": {"Nb 4d": 0.91, "Pd 4d": 0.26, "Pt 5d": 0.29}}, "structure": {"cell": {"a": 2.814, "b": 3.958, "c": 8.449}, "sites": [["Nb", "2a", 0, 0, 0], ["Pd", "2a", 0, 0, 0.3326], ["Pt", "2a", 0, 0, 0.6636]], "relaxed_in": "r²SCAN", "starting_structure": "a calculated one from the Open Quantum Materials Database"}, "ground_state": {"method": "r²SCAN", "program": "our DFT code", "energy_above_hull_meV_per_atom": 24, "magnetic_order": "none"}, "notes_on_the_results": {"notes": ["Within 1.5 eV of the Fermi level the density of states, per eV and atom and averaged over about 0.1 eV, is highest (1.26) at the lower end of that range. Within 1.5 eV of the Fermi level it is lowest (0.41) at +1.30 eV.", "The remaining notes are on the crystal's structure and ground state.", "The crystal lies 24 meV per atom above another structure of this formula, one from OQMD in space group Cmcm."]}, "run_times": {"this_property": ["Our DFT code, r²SCAN single point with density of states (3 atoms, 13×13×13 k-mesh, 24×24×24 k-mesh for the density of states): 43 s on 16 vCPUs (Intel Xeon)."]}}